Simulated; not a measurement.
{"formula": "LaSbTe", "space_group": "Pnma", "property": "spin–orbit splittings at the band edges", "method": {"name": "r²SCAN with spin–orbit coupling", "program": "dft", "known_error": "In our tests on 11 semiconductors with no atom heavier than tellurium, r²SCAN's split-off energies were typically 5% under the measured ones (in Carrier and Wei, arXiv:cond-mat/0403409), while its gaps are usually too narrow, and its spin splittings have had only one test against measurement (Sakano et al., arXiv:1205.3005)."}, "notes": ["The bands, and so the gap, were made self-consistent with spin–orbit coupling, with no atom moved.", "The crystal has an inversion, which with time reversal keeps every level twofold, so no band's spins are split.", "Coordinates of k are in the reciprocal axes of the conventional cell.", "The remaining notes are on the crystal's structure and ground state.", "Without spin–orbit coupling, a narrow gap in r²SCAN+rVV10 of a compound of Sb, Te, Hg or Tl can be too wide as well as too narrow."], "caution": "The crystal's structure or ground state is in some doubt; see the notes after the results.", "structure": {"cell": {"a": 8.095, "b": 4.362, "c": 10.679}, "sites": [["La", "4c", 0.2145, 0.25, 0.1569], ["Sb", "4c", 0.1039, 0.25, 0.4575], ["Te", "4c", 0.0891, 0.25, 0.8442]], "relaxed_in": "r²SCAN+rVV10", "starting_structure": "a calculated one from the Alexandria database"}, "values": {"r²SCAN_gap_without_the_coupling_eV": 0.35, "r²SCAN_gap_with_the_coupling_eV": 0.31, "valence_top_at": "near k = (0.33, 0, 0)", "conduction_bottom_at": "Γ", "valence_spin_splitting_meV": 0, "valence_spin_splitting_coefficient_α_eV_Å": 0, "conduction_spin_splitting_meV": 0, "conduction_spin_splitting_coefficient_α_eV_Å": 0}, "ground_state": {"method": "r²SCAN+rVV10", "program": "dft", "energy_above_hull_meV_per_atom": 28, "magnetic_order": "none"}, "notes_on_the_results": {"notes": ["Without the coupling, neither edge is a threefold level that lies clear of the other bands, so no split-off energy is given.", "The remaining notes are on the crystal's structure and ground state.", "The crystal lies 28 meV per atom above another structure of this formula, one from the Materials Project in space group P4/nmm."]}, "run_times": {"this_property": ["r²SCAN single point, 2 runs (12 atoms): 18 s (36 k-points) and 24 s (120 k-points) on 4 vCPUs (Intel Xeon).", "r²SCAN single point with band energies (12 atoms, 60 k-points, bands at 88 k-points): 23 s on 16 vCPUs (Intel Xeon).", "r²SCAN single point with band energies, 3 runs (12 atoms, 60 k-points): from 9 s (bands at 14 k-points) to 29 s (bands at 22 k-points) on 4 vCPUs, summing to 59 s.", "r²SCAN+SOC single point with band energies (12 atoms, 40 k-points, with a search for the band edges over many further k-points): 42 s on 16 vCPUs (Intel Xeon).", "Together these used 24 vCPU-minutes."]}}